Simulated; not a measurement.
{"formula": "Pa2O5", "space_group": "C2/c", "property": "refractive index and optical absorption", "method": {"name": "r²SCAN by independent particles, moved to HSE06's gap, without excitons, local fields, phonons or spin–orbit coupling", "program": "dft", "known_error": "In our tests on 54 crystals with direct gaps over 1.2 eV, it missed the refractive index measured below the gap by 3% on average, while Abbe numbers were about a quarter too high, and absorption near the edge was often only half the measured."}, "notes": ["If p, d or f levels of Pa form a band edge, spin–orbit coupling mixes them, which can brighten a weak or forbidden transition, though not one that parity forbids, and can shrink the spread between polarisations. r²SCAN misplaces the f levels of Pa, so the transitions from or to them are unreliable.", "The onsets share the error of HSE06's gap. In our three tests on gaps that end in an empty f level, HSE06 without spin–orbit coupling lay 0 to 1.1 eV above the measured optical gap.", "The remaining notes are on the crystal's structure and ground state.", "Few compounds of Pa have been made, so a missing competing phase is likelier than usual.", "Where empty 5f levels set the gap, that in r²SCAN can be far narrower than a hybrid functional's, and we haven't tested it against measurement.", "With spin–orbit coupling a gap in r²SCAN is usually too narrow, so it needn't be nearer the real one than the gap without."], "caution": "Some of these results are doubtful; see the notes after them.", "structure": {"cell": {"a": 9.297, "b": 6.839, "c": 8.038, "beta": 115.24}, "sites": [["Pa", "4a", 0, 0, 0], ["Pa", "4e", 0, 0.4665, 0.25], ["O", "4e", 0, 0.1184, 0.25], ["O", "8f", 0.0085, 0.3069, 0.9591], ["O", "8f", 0.2392, 0.4735, 0.3643]], "relaxed_in": "r²SCAN", "starting_structure": "a guess, made by putting other elements into another crystal's structure, and relaxing or resizing it with learned potentials"}, "values": {"refractive_index_at_long_wavelengths": 2.0, "electronic_permittivity": 4.0, "refractive_index_at_589_nm": 2.04, "refractive_index_at_589_nm_by_polarisation": {"along c": 1.98, "along b": 2.04, "perpendicular to the bc plane": 2.1}, "birefringence_at_long_wavelengths": 0.116, "birefringence_at_589_nm": 0.12, "abbe_number": 34, "onset_of_direct_absorption_at_1_per_μm_eV": 5.42, "onset_above_band_gap_eV": 0.87, "onset_of_direct_absorption_at_10_per_μm_eV": 5.59, "direct_absorption_at_589_nm_per_μm": 0, "efficiency_of_an_ideal_solar_cell_0.5_μm_thick_by_direct_absorption_percent": 0.0}, "ground_state": {"method": "r²SCAN", "program": "dft", "energy_above_hull_meV_per_atom": 46, "magnetic_order": "none"}, "notes_on_the_results": {"notes": ["Every transition is moved up by 1.59 eV, which makes the least direct gap 4.82 eV, as in HSE06. The band gap in HSE06 is 4.55 eV, and without phonons nothing is absorbed between the two.", "The transition across r²SCAN's least direct gap, at Γ, is forbidden or nearly so: its Kane energy 2|p|²/m is under 0.01 eV. The first transition at that point whose mean Kane energy is 1 eV or more lies 2.75 eV higher.", "Direct absorption that is under 1 per μm, but can still matter in a thick piece, begins at the least direct gap of 4.82 eV.", "Some polarisation reaches 1 per μm at 5.39 eV, and at 5.54 eV all of them do, a spread of 0.14 eV. The first polarisation lies at 9° from c and the last perpendicular to the bc plane, 82° apart.", "Up to 12 eV, the mean ε₂, smoothed by 0.1 eV, has peaks of 4.9 at 6.5 eV and 4.9 at 8.9 eV.", "Spin–orbit coupling, which is left out, narrows the least direct gap by 0.34 eV, and may move the onsets by as much.", "The remaining notes are on the crystal's structure and ground state.", "The crystal lies 46 meV per atom above another structure of this formula, one from our own calculations in space group R-3m."]}, "run_times": {"this_property": ["HSE06 single point with band energies (14 atoms, 30 k-points, bands at 6 k-points): 82 s on 16 vCPUs (AMD EPYC).", "r²SCAN single point with independent-particle optics (14 atoms, 75 k-points, 152 bands, k·p interpolation between the k-points): 1.7 min on 4 vCPUs (AMD EPYC).", "r²SCAN single point with independent-particle optics (14 atoms, 75 k-points, 1 k-point for the optics, 72 empty bands): 22 s on 4 vCPUs (AMD EPYC).", "Together these used 30 vCPU-minutes."]}}